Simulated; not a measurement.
{"formula": "C17H19ClN2Ti", "space_group": "P-1", "property": "electric field gradients and quadrupole couplings", "method": {"name": "r²SCAN+rVV10", "program": "dft", "known_error": "In our tests on 74 crystals, 83 quadrupole couplings of various elements lay typically 10% from the measured ones, and within 25% four times in five, though small ones can be far off."}, "notes": ["The gradients are for atoms at rest. Vzz is the tensor's principal value of largest size. A coupling is the size of eQVzz/h, for the isotope's tabulated quadrupole moment Q (Stone, IAEA, INDC(NDS)-0833, 2021). A site's number counts its element's sites in the structure's order.", "Our tests had no ²H, and no ¹⁴N in a molecule. Where water or a CH₃, NH₃ or NH₄ group turns, a measured coupling is an average, and can be far smaller."], "caution": "Some of these results are doubtful; see the notes after them.", "structure": {"cell": {"a": 8.325, "b": 9.892, "c": 10.166, "alpha": 98.31, "beta": 92.7, "gamma": 112.61}, "sites": [["N", "2i", 0.1078, 0.0741, 0.4201], ["N", "2i", 0.3428, 0.5987, 0.0163], ["H", "2i", -0.0608, 0.4394, 0.1824], ["H", "2i", -0.0211, 0.4988, 0.646], ["H", "2i", 0.0462, 0.7301, 0.0047], ["H", "2i", 0.0728, 0.2672, 0.2785], ["H", "2i", 0.086, 0.9993, 0.891], ["H", "2i", 0.1434, 0.5891, 0.2305], ["H", "2i", 0.2114, 0.798, 0.1396], ["H", "2i", 0.1222, 0.9182, 0.0842], ["H", "2i", 0.3152, 0.0977, 0.9074], ["H", "2i", 0.2532, 0.5681, 0.5862], ["H", "2i", 0.2722, 0.3888, 0.1173], ["H", "2i", 0.2065, -0.0283, 0.759], ["H", "2i", 0.2873, 0.4336, 0.4711], ["H", "2i", 0.3951, 0.0332, 0.3615], ["H", "2i", 0.449, 0.5399, 0.6041], ["H", "2i", 0.4907, 0.2933, 0.5633], ["H", "2i", 0.4065, 0.8472, 0.7989], ["H", "2i", 0.4212, 0.1224, 0.621], ["H", "2i", 0.4482, 0.711, 0.2692], ["Ti", "2i", 0.0094, 0.137, 0.5731], ["C", "2i", 0.0117, 0.5379, 0.2588], ["C", "2i", 0.0477, 0.2399, 0.8065], ["C", "2i", 0.0809, 0.3593, 0.7344], ["C", "2i", 0.0907, 0.8051, 0.1015], ["C", "2i", 0.1743, 0.1785, 0.7803], ["C", "2i", 0.1869, 0.2427, 0.2604], ["C", "2i", 0.1959, 0.055, 0.8373], ["C", "2i", 0.2192, 0.1411, 0.3307], ["C", "2i", 0.2288, 0.3725, 0.6648], ["C", "2i", 0.2868, 0.2608, 0.6925], ["C", "2i", 0.3078, 0.4837, 0.5769], ["C", "2i", 0.2968, 0.3097, 0.1701], ["C", "2i", 0.3678, 0.1098, 0.307], ["C", "2i", 0.4453, 0.2399, 0.6487], ["C", "2i", 0.4442, 0.2771, 0.148], ["C", "2i", 0.4395, 0.6531, 0.9424], ["C", "2i", 0.4785, 0.1765, 0.2171], ["Cl", "2i", 0.2054, 0.8013, 0.5178]], "relaxed_in": "r²SCAN+rVV10", "starting_structure": "a measured one from the Crystallography Open Database"}, "values": {"sites": {"N1": {"Vzz_1e21_V_per_m2": -3.87, "asymmetry": 0.68, "isotope": "14N", "quadrupole_coupling_size_MHz": 1.91, "highest_NQR_line_MHz": 1.76}, "N2": {"Vzz_1e21_V_per_m2": -7.8, "asymmetry": 0.19, "isotope": "14N", "quadrupole_coupling_size_MHz": 3.85, "highest_NQR_line_MHz": 3.07}, "H1": {"Vzz_1e21_V_per_m2": 2.77, "asymmetry": 0.03, "isotope": "2H", "quadrupole_coupling_size_MHz": 0.191, "highest_NQR_line_MHz": 0.145}, "H2": {"Vzz_1e21_V_per_m2": 2.81, "asymmetry": 0.04, "isotope": "2H", "quadrupole_coupling_size_MHz": 0.194, "highest_NQR_line_MHz": 0.147}, "H3": {"Vzz_1e21_V_per_m2": 2.78, "asymmetry": 0.03, "isotope": "2H", "quadrupole_coupling_size_MHz": 0.192, "highest_NQR_line_MHz": 0.145}, "H4": {"Vzz_1e21_V_per_m2": 2.85, "asymmetry": 0.06, "isotope": "2H", "quadrupole_coupling_size_MHz": 0.197, "highest_NQR_line_MHz": 0.151}, "H5": {"Vzz_1e21_V_per_m2": 2.85, "asymmetry": 0.04, "isotope": "2H", "quadrupole_coupling_size_MHz": 0.197, "highest_NQR_line_MHz": 0.149}, "H6": {"Vzz_1e21_V_per_m2": 2.81, "asymmetry": 0.05, "isotope": "2H", "quadrupole_coupling_size_MHz": 0.194, "highest_NQR_line_MHz": 0.148}, "H7": {"Vzz_1e21_V_per_m2": 2.8, "asymmetry": 0.04, "isotope": "2H", "quadrupole_coupling_size_MHz": 0.193, "highest_NQR_line_MHz": 0.147}, "H8": {"Vzz_1e21_V_per_m2": 2.84, "asymmetry": 0.03, "isotope": "2H", "quadrupole_coupling_size_MHz": 0.196, "highest_NQR_line_MHz": 0.149}, "H9": {"Vzz_1e21_V_per_m2": 2.8, "asymmetry": 0.03, "isotope": "2H", "quadrupole_coupling_size_MHz": 0.193, "highest_NQR_line_MHz": 0.146}, "H10": {"Vzz_1e21_V_per_m2": 2.79, "asymmetry": 0.03, "isotope": "2H", "quadrupole_coupling_size_MHz": 0.193, "highest_NQR_line_MHz": 0.146}, "H11": {"Vzz_1e21_V_per_m2": 2.72, "asymmetry": 0.07, "isotope": "2H", "quadrupole_coupling_size_MHz": 0.188, "highest_NQR_line_MHz": 0.144}, "H12": {"Vzz_1e21_V_per_m2": 2.73, "asymmetry": 0.03, "isotope": "2H", "quadrupole_coupling_size_MHz": 0.189, "highest_NQR_line_MHz": 0.143}, "H13": {"Vzz_1e21_V_per_m2": 2.76, "asymmetry": 0.03, "isotope": "2H", "quadrupole_coupling_size_MHz": 0.191, "highest_NQR_line_MHz": 0.145}, "H14": {"Vzz_1e21_V_per_m2": 2.84, "asymmetry": 0.07, "isotope": "2H", "quadrupole_coupling_size_MHz": 0.196, "highest_NQR_line_MHz": 0.151}, "H15": {"Vzz_1e21_V_per_m2": 2.81, "asymmetry": 0.03, "isotope": "2H", "quadrupole_coupling_size_MHz": 0.194, "highest_NQR_line_MHz": 0.147}, "H16": {"Vzz_1e21_V_per_m2": 2.84, "asymmetry": 0.03, "isotope": "2H", "quadrupole_coupling_size_MHz": 0.196, "highest_NQR_line_MHz": 0.149}, "H17": {"Vzz_1e21_V_per_m2": 2.87, "asymmetry": 0.07, "isotope": "2H", "quadrupole_coupling_size_MHz": 0.199, "highest_NQR_line_MHz": 0.152}, "H18": {"Vzz_1e21_V_per_m2": 2.78, "asymmetry": 0.03, "isotope": "2H", "quadrupole_coupling_size_MHz": 0.192, "highest_NQR_line_MHz": 0.145}, "H19": {"Vzz_1e21_V_per_m2": 2.74, "asymmetry": 0.02, "isotope": "2H", "quadrupole_coupling_size_MHz": 0.189, "highest_NQR_line_MHz": 0.143}, "Ti": {"Vzz_1e21_V_per_m2": -2.84, "asymmetry": 0.18, "isotope": "49Ti", "quadrupole_coupling_size_MHz": 17.0, "highest_NQR_line_MHz": 3.62}, "C1": {"Vzz_1e21_V_per_m2": 0.84, "asymmetry": 0.48}, "C2": {"Vzz_1e21_V_per_m2": 2.04, "asymmetry": 0.09}, "C3": {"Vzz_1e21_V_per_m2": 2.18, "asymmetry": 0.02}, "C4": {"Vzz_1e21_V_per_m2": 0.78, "asymmetry": 0.38}, "C5": {"Vzz_1e21_V_per_m2": 2.1, "asymmetry": 0.05}, "C6": {"Vzz_1e21_V_per_m2": 2.49, "asymmetry": 0.23}, "C7": {"Vzz_1e21_V_per_m2": 0.79, "asymmetry": 0.27}, "C8": {"Vzz_1e21_V_per_m2": -2.76, "asymmetry": 0.9}, "C9": {"Vzz_1e21_V_per_m2": 2.02, "asymmetry": 0.09}, "C10": {"Vzz_1e21_V_per_m2": 2.11, "asymmetry": 0.06}, "C11": {"Vzz_1e21_V_per_m2": 0.83, "asymmetry": 0.68}, "C12": {"Vzz_1e21_V_per_m2": 3.29, "asymmetry": 0.29}, "C13": {"Vzz_1e21_V_per_m2": 2.54, "asymmetry": 0.18}, "C14": {"Vzz_1e21_V_per_m2": 0.85, "asymmetry": 0.12}, "C15": {"Vzz_1e21_V_per_m2": -1.82, "asymmetry": 0.07}, "C16": {"Vzz_1e21_V_per_m2": -3.71, "asymmetry": 0.05}, "C17": {"Vzz_1e21_V_per_m2": 2.97, "asymmetry": 0.24}, "Cl": {"Vzz_1e21_V_per_m2": 6.81, "asymmetry": 0.78, "Vzz_axis": "towards a neighbouring Ti", "isotope": "35Cl", "quadrupole_coupling_size_MHz": 13.5, "highest_NQR_line_MHz": 7.39}}}, "ground_state": {"method": "r²SCAN+rVV10", "program": "dft", "energy_above_hull_meV_per_atom": 161, "magnetic_order": "none"}, "notes_on_the_results": {"notes": ["By Löwdin's projections, Cl's p orbital along the axis of Vzz holds 1.73 electrons, and the two across it 1.89 each on average. These counts move charge from anions to cations, so they compare only between sites with like neighbours, and to about 0.03 electron. In our tests an imbalance of under 0.2 electron followed the gradient poorly.", "Where the asymmetry is near 1, Vzz's sign and axis say little.", "The remaining notes are on the crystal's structure and ground state.", "In our tests on crystals of molecules, so narrow a gap in r²SCAN+rVV10 was typically 25 to 40% narrower than HSE06's."]}, "run_times": {"this_property": ["r²SCAN+rVV10 single point with electric field gradients (80 atoms, 60 k-points): 60 s on 16 vCPUs (Intel Xeon).", "r²SCAN+rVV10 single point (80 atoms, 60 k-points): 1.7 min on 16 vCPUs (Intel Xeon).", "Together these used 43 vCPU-minutes."]}}